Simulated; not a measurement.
{"formula": "Li5Ni3Mn2O10", "space_group": "P-1", "property": "altermagnetism and spin splitting", "method": {"name": "r²SCAN+U (U = 2.4 eV on Ni and 1.7 eV on Mn)", "program": "dft", "known_error": "Its classing of a given order agreed with a second analysis for all 137 antiferromagnets in our tests, so it is as sure as the calculated order and structure."}, "notes": ["These values belong to the calculated collinear order, which may well not be the real one, and another order would have others.", "The remaining notes are on the crystal's structure and ground state.", "In our tests on oxides, the gap in r²SCAN with a U missed measured ones by 0.5 eV on average, and was about as often too wide as too narrow.", "r²SCAN+U can choose the wrong magnetic order, or give one to a crystal that really has none."], "structure": {"cell": {"a": 5.008, "b": 5.02, "c": 7.561, "alpha": 109, "beta": 101.34, "gamma": 100.74}, "sites": [["Li", "1a", 0, 0, 0], ["Li", "2i", 0.1074, 0.2122, 0.7155], ["Li", "2i", 0.2834, 0.5941, 0.0959], ["Ni", "1f", 0.5, 0, 0.5], ["Ni", "2i", 0.1951, 0.3937, 0.3964], ["Mn", "2i", 0.3996, 0.8002, 0.8055], ["O", "2i", 0.0712, 0.6142, 0.8428], ["O", "2i", 0.1793, 0.8089, 0.5664], ["O", "2i", 0.2803, 0.0102, 0.2651], ["O", "2i", 0.3686, 0.1759, 0.9586], ["O", "2i", 0.4498, 0.4262, 0.6581]], "relaxed_in": "r²SCAN+U (U = 2.4 eV on Ni and 1.7 eV on Mn)", "starting_structure": "a calculated one from the Materials Project"}, "values": {"is_altermagnet": false, "largest_spin_moment_within_a_sphere_μB": 2.61}, "ground_state": {"method": "r²SCAN+U", "program": "dft", "energy_above_hull_meV_per_atom": 20, "magnetic_order": "antiferromagnetic"}, "notes_on_the_results": {"notes": ["In the calculated order, spins are parallel out to 2.82 Å, and opposed in all of the Ni2–Ni2 pairs at 2.88 Å and in all of the Mn–Ni2 pairs at 2.89 Å. An element's sites are numbered as they come in the structure. The real crystal's pattern can be another.", "It isn't an altermagnet, since a translation takes one spin's atoms to the other's, which makes the two spins' bands the same at every k-point. None of the orders that were searched is one."]}}